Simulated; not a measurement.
{"formula": "CoPdF6", "space_group": "R-3", "property": "refractive index and optical absorption", "method": {"name": "r²SCAN+U by independent particles, moved to HSE06's gap, without excitons, local fields, phonons or spin–orbit coupling", "program": "dft", "known_error": "We have no test on magnets, and in our tests on 54 other crystals with direct gaps over 1.2 eV, it missed the refractive index measured below the gap by 3% on average."}, "notes": ["In a magnet one shift for all transitions is crude, and those within an ion's own shell, which colour many such crystals, are missing.", "The onsets share the error of HSE06's gap. In our tests on 44 magnetic insulators of 3d metals, HSE06 missed the measured gap, mostly an edge of absorption, by 0.7 eV on average, and was usually too wide.", "Coordinates of k are in the reciprocal axes of the conventional cell.", "The remaining notes are on the crystal's structure and ground state.", "In our tests on five chlorides and bromides, the gap in r²SCAN with a U was up to 1.5 eV too narrow. We have tested no fluoride, whose gap may be several eV too narrow.", "r²SCAN+U can choose the wrong magnetic order, or give one to a crystal that really has none."], "structure": {"cell": {"a": 4.966, "c": 13.575}, "sites": [["Co", "3a", 0, 0, 0], ["Pd", "3b", 0, 0, 0.5], ["F", "18f", 0.0077, 0.3573, 0.2486]], "relaxed_in": "r²SCAN+U (U = 2.3 eV on Co)", "starting_structure": "a calculated one from the Alexandria database"}, "values": {"refractive_index_at_long_wavelengths": 2.13, "electronic_permittivity": 4.54, "refractive_index_at_589_nm": 2.66, "refractive_index_at_589_nm_by_polarisation": {"across c": 2.57, "along c": 2.85}, "birefringence_at_long_wavelengths": 0.097, "birefringence_at_589_nm": 0.286, "abbe_number": null, "onset_of_direct_absorption_at_1_per_μm_eV": 2.3, "onset_above_band_gap_eV": 0.13, "onset_of_direct_absorption_at_10_per_μm_eV": 2.33, "direct_absorption_at_589_nm_per_μm": 0, "efficiency_of_an_ideal_solar_cell_0.5_μm_thick_by_direct_absorption_percent": 15.3}, "ground_state": {"method": "r²SCAN+U", "program": "dft", "energy_above_hull_meV_per_atom": 0, "magnetic_order": "ferromagnetic"}, "notes_on_the_results": {"notes": ["Every transition is moved up by 0.77 eV, which makes the least direct gap 2.30 eV, as in HSE06. The band gap in HSE06 is 2.17 eV, and without a phonon or the flip of a spin nothing is absorbed between the two.", "The transition across r²SCAN+U's least direct gap, at a point near k = (0.4, −0.35, 0.89), is weak: its Kane energy 2|p|²/m is 0.09 eV, as a mean over polarisations (0.05 across c and 0.17 along c). No transition at that point up to 3.0 eV higher has a mean Kane energy of 1 eV. But absorption is strong just above that gap, so the transition across the least direct gap doesn't describe the edge.", "Up to 9 eV, the mean ε₂, smoothed, has peaks of 7.5 at 2.5 eV, 7.4 at 3.3 eV, 3.6 at 5.3 eV and 5.8 at 7.1 eV.", "The mean index rises by 0.3419 from 656 to 486 nm, for an Abbe number of 4.9, which doesn't count, since the crystal absorbs at or near those wavelengths.", "Sunlight (AM1.5G) offers 11.2 mA/cm² above the band gap of 2.17 eV, of which a film 500 nm thick on a mirror, with no reflection at its front, absorbs 9.0 by direct transitions. With only the radiative loss of a perfect absorber with that gap, a film's efficiency would be 15.3%."]}, "run_times": {"this_property": ["HSE06 single point with band energies (8 atoms, 81 k-points, bands at 5 k-points, spin-polarised): 15 s on 16 vCPUs (AMD EPYC).", "r²SCAN+U single point with independent-particle optics, 2 runs (8 atoms, 8×8×8 k-mesh, spin-polarised): 45 s (1 k-point for the optics, 22 empty bands) and 16 min (33 empty bands) on 4 vCPUs (AMD EPYC).", "Together these used 73 vCPU-minutes."]}}